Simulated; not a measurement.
{"formula": "Cs2TlIrCl6", "space_group": "Fm-3m", "property": "electric field gradients and quadrupole couplings", "method": {"name": "r²SCAN+rVV10", "program": "dft", "known_error": "In our tests on 74 crystals, 83 quadrupole couplings of various elements lay typically 10% from the measured ones, and within 25% four times in five, though small ones can be far off."}, "notes": ["The gradients are for atoms at rest. Vzz is the tensor's principal value of largest size. A coupling is the size of eQVzz/h, for the isotope's tabulated quadrupole moment Q (Stone, IAEA, INDC(NDS)-0833, 2021).", "Spin–orbit coupling is left out, which can move the gradients at and beside Tl and Ir. In our tests it moved some heavy elements' by next to nothing, and Bi's in Bi₂Se₃ by over half.", "The remaining notes are on the crystal's structure and ground state.", "In our tests on compounds of Rh, Ir, Pd, Pt or Au with oxygen or a halogen, the gap in r²SCAN+rVV10 was typically 30 to 50% narrower than HSE06's, which may itself be too wide.", "With spin–orbit coupling a gap in r²SCAN+rVV10 is usually too narrow, so it needn't be nearer the real one than the gap without."], "structure": {"cell": {"a": 10.602}, "sites": [["Cs", "8c", 0.25, 0.25, 0.25], ["Tl", "4a", 0, 0, 0], ["Ir", "4b", 0.5, 0.5, 0.5], ["Cl", "24e", 0.278, 0, 0]], "relaxed_in": "r²SCAN+rVV10", "starting_structure": "a calculated one from the Open Quantum Materials Database"}, "values": {"sites": {"Cs": {"Vzz_1e21_V_per_m2": 0.0}, "Tl": {"Vzz_1e21_V_per_m2": 0.0}, "Ir": {"Vzz_1e21_V_per_m2": 0.0}, "Cl": {"Vzz_1e21_V_per_m2": 19.7, "asymmetry": 0.0, "Vzz_axis": "along ⟨100⟩ (towards a neighbouring Ir)", "isotope": "35Cl", "quadrupole_coupling_size_MHz": 38.9, "highest_NQR_line_MHz": 19.5}}}, "ground_state": {"method": "r²SCAN+rVV10", "program": "dft", "energy_above_hull_meV_per_atom": 0, "magnetic_order": "none"}, "notes_on_the_results": {"notes": ["Among the atoms of Cl, Vzz lies along 3 different directions.", "By Löwdin's projections, Cl's p orbital along the axis of Vzz holds 1.58 electrons, and the two across it 1.90 each on average. These counts move charge from anions to cations, so they compare only between sites with like neighbours, and to about 0.03 electron. In our tests such counts followed large changes of a gradient, but not always those of about 10%."]}, "run_times": {"this_property": ["r²SCAN+rVV10 single point with electric field gradients (10 atoms, 5×5×5 k-mesh): 13 s on 4 vCPUs (Intel Xeon).", "r²SCAN+rVV10 single point (10 atoms, 5×5×5 k-mesh): 14 s on 4 vCPUs (Intel Xeon).", "Together these used 1.8 vCPU-minutes."]}}